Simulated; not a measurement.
{"material": "amorphous Si₆₁Al₁₅Mg₁₃B₁₁ oxynitride with 61% N", "nominal_atomic_percent": {"Al": 6.43, "B": 4.71, "Mg": 5.57, "N": 34.86, "O": 22.29, "Si": 26.14}, "how_its_cells_were_made": "The learned potential PET-MAD-S 1.6 cooled 6 melts of about 100 atoms (starting temperature 3800 to 4400 K) at 100 to 120 K/ps, with its pressure corrected to DFT's, to 45% of their starting temperature, and then to 300 K in a few ps. VASP, in r²SCAN+rVV10 without spin, then relaxed each glass's atoms and volume at 0 K. Springs kept the hot anions from pairing. So fast a quench leaves more disorder than a real glass has, and the composition may really crystallise or unmix.", "caution": "Some of these results are doubtful; see the notes after them.", "cell": "Number 1 of 6. One cell's values scatter about the glass's.", "atoms_in_the_cell": {"Al": 6, "B": 5, "Mg": 6, "N": 35, "O": 22, "Si": 26}, "structure": {"method": "A learned potential's quench, last relaxed in r²SCAN+rVV10 by our DFT code.", "cubic_cell_side_angstrom": 10.487, "positions_angstrom": {"Al": [[7.52, 2.68, 2.91], [8.24, 3.1, 6.02], [2.17, 5.68, 8.87], [4.03, 8.17, 0.07], [7.76, 10.08, 10.37], [5.6, 1.87, 5.43]], "B": [[7.71, 4.49, 0.32], [3.25, 6.8, 3.29], [6.97, 8.52, 3.72], [9.73, 1.88, 4.11], [3.06, 6.25, 0.85]], "Mg": [[7.91, 0.59, 7.7], [4.69, 4.6, 3.25], [0.5, 3.41, 2.01], [8.83, 10.16, 4.79], [1.84, 9.92, 3.82], [3.39, 0.47, 6.28]], "N": [[6.4, 5.21, 0.47], [1.3, 9.86, 1.89], [4.26, 2.49, 6.73], [3.14, 1.13, 4.14], [5.71, 2.28, 3.59], [2.52, 7.95, 3.37], [10.12, 3.08, 9.23], [4.68, 8.04, 6.41], [1.67, 1.73, 6.3], [5.76, 4.39, 8.35], [0.73, 9.72, 9.7], [8.08, 9.04, 3.35], [9.12, 9.61, 0.98], [6.82, 2.16, 6.83], [8.44, 4.5, 7.22], [9.95, 8.07, 7.38], [8.35, 9.26, 8.86], [7.48, 9.3, 6.37], [0.34, 5.61, 8.37], [5.85, 8.17, 4.33], [0.53, 2.21, 3.63], [2.31, 6.94, 7.55], [7.91, 3.8, 4.32], [2.75, 9.68, 7.64], [2.36, 3.85, 5.27], [1.85, 3.37, 0.45], [2.33, 7.46, 0.65], [0.55, 5.03, 3.26], [9.41, 1.72, 5.57], [10.39, 7.62, 2.58], [4.11, 1.36, 1.28], [3.61, 5.69, 10.11], [6.31, 5.67, 5.69], [0.54, 6.32, 5.45], [8.17, 3.31, 1.07]], "O": [[8.1, 1.26, 9.7], [2.24, 3.77, 8.24], [6.37, 5.74, 3.02], [10.29, 1.47, 0.76], [8.62, 6.42, 4.21], [0.39, 10.1, 5.19], [3.44, 5.88, 2.18], [3.44, 3.26, 2.58], [3.56, 9.99, 10.16], [8.5, 5.03, 9.82], [5.23, 0.12, 5.63], [6.09, 10.16, 0.32], [10.04, 0.34, 7.64], [4.49, 7.95, 8.93], [5.23, 1.47, 9.06], [5.28, 7.61, 1.22], [7.92, 7.2, 1.44], [2.08, 1.42, 9.1], [8.7, 1.41, 3.3], [3.97, 6.15, 4.37], [4.59, 3.41, 0.03], [7.29, 6.86, 7.87]], "Si": [[6.45, 6.55, 1.48], [1.51, 8.18, 2.0], [0.62, 6.81, 7.14], [5.09, 4.82, 9.91], [9.11, 2.29, 10.44], [3.51, 8.14, 7.66], [4.85, 0.6, 10.43], [0.22, 0.84, 6.25], [10.21, 6.44, 3.81], [0.16, 10.31, 0.8], [1.28, 4.99, 4.74], [5.87, 9.15, 5.84], [7.4, 5.37, 4.34], [3.37, 2.9, 0.94], [4.22, 1.74, 2.95], [2.67, 3.06, 6.8], [10.05, 9.37, 8.52], [2.24, 10.28, 9.1], [8.16, 8.2, 7.54], [8.93, 8.35, 2.04], [6.95, 5.34, 7.34], [5.54, 2.67, 7.89], [5.14, 6.88, 5.27], [1.34, 2.83, 9.45], [1.89, 2.23, 4.57], [9.51, 4.6, 8.59]]}}, "density": {"method": "The volume that VASP's r²SCAN+rVV10 gave after the learned potential's quench.", "known_error": "It was 4% from the measured density (root mean square) in 45 oxide glasses and dense films.", "g_per_cm3": 2.78}, "thermal_conductivity": {"method": "Calculated by the harmonic theory of Allen and Feldman, in r²SCAN+rVV10 without spin, by our plane-wave PAW DFT code. That relaxed the cell's atoms again at its volume, to 0.003 eV/Å, and found its force constants by perturbation theory, at 500 eV and Γ. They were interpolated to 4×4×4 wavevectors, with the long-ranged forces of the Born charges. A mode's diffusivity sums its couplings to the others by the heat flux, and we gave that sum's delta function a Gaussian's standard deviation of 1.7 meV, which is four spacings of the lower half of the modes. The modes have Bose–Einstein statistics, and the structure is frozen at every temperature. Anharmonicity, the long free paths of sound waves, any electrons' heat and a film's interfaces are left out.", "known_error": "It usually reads low, and it failed its check on films. For about 55 bulk oxide glasses at room temperature, it gave a median 0.8 of the measured value, and 0.65 to 1.1 for eight in ten. About a quarter of those were measured as diffusivities, which we multiplied by our own heat capacities. For 19 oxide and nitride films the median was 0.8 too, but that range was 0.5 to 1.6, and it predicted the changes between one laboratory's films no better than assuming none. In–Zn and In–Ga–Zn oxides read 0.45 to 0.75, and no oxide of Hf or Zr could be checked. Other temperatures are nearly unchecked, and the cold values can be much lower still, as Si₃N₄'s was at 100 K.", "at_300_k_w_per_m_k": 1.21, "along_x_y_and_z_at_300_k_w_per_m_k": [1.29, 1.14, 1.2], "by_temperature_w_per_m_k": {"100 K": 0.491, "150 K": 0.76, "200 K": 0.959, "250 K": 1.1, "300 K": 1.21, "400 K": 1.35, "500 K": 1.44, "600 K": 1.49}}, "dielectric_response": {"method": "Perturbation theory in r²SCAN+rVV10 by our DFT code, on a shifted 2×2×2 mesh, with the ions' part from the harmonic modes at Γ. One soft mode can dominate that part in a cell.", "known_error": "These weren't themselves checked against measurements. In 356 oxide cells both constants were a median 2% above those of a method in VASP, whose static constant erred by about 25% against measured oxides. That one was 1.6 to 1.8 times too high for five of nine films with much La or Zr, and only 0.4 to 0.6 of the four highest measured constants, those of Nb₂O₅, SrTa₂O₆, LaLuO₃ and a bismuth borate.", "electronic_dielectric_constant": 3.37, "static_dielectric_constant": 7.44, "mean_born_charges_e": {"Al": 2.72, "B": 1.98, "Mg": 2.09, "N": -2.23, "O": -1.96, "Si": 3.17}}, "notes_on_the_results": {"caution": ["In this cell, as last relaxed in r²SCAN+rVV10 by our DFT code, boron has only two neighbours within 2 Å at 1 of 5 sites. The learned potential's fast quench often leaves such atoms, which a real glass needn't have. In r²SCAN+rVV10, cells with them typically have a harmonic mode at 1,800 to 2,100 cm⁻¹, which cells without them lack."]}, "run_times": ["r²SCAN+rVV10 relaxation, perturbation theory with a field and Allen–Feldman sums in our DFT code (100 atoms): 305 s on 16 vCPUs (AMD EPYC)."]}